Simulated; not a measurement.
{"formula": "Ca2NiSbO6", "space_group": "P-1", "property": "electronic permittivity and Born charges", "method": {"name": "HSE06 perturbation theory, with the ions held, on the structure from r²SCAN+U (U = 2.4 eV on Ni), in its magnetic order", "program": "dft", "known_error": "In our tests of HSE06 on 15 magnetic insulators, beside four in which it gave no value or didn't finish, the electronic permittivity was typically 6% from the measured one, and no crystal's mean error was much over 10%, except in two compounds of Eu, whose values were 20 and 51% too high."}, "notes": ["The indices and the reflectance, at normal incidence, hold well below the gap and above the vibrations, and the polarisability is by Clausius and Mossotti's relation. A single permittivity is a mean over directions, and the single index and the reflectance follow from the mean electronic permittivity. The principal indices are listed lowest first, and the birefringence is their spread.", "Tensors have x along a and y in the plane of a and b, and a Born tensor is that of the atom at its site's listed position, with a row for each direction of the field. An element's sites are numbered in the structure's order.", "The structure's stability wasn't tested in HSE06.", "The values leave out spin–orbit coupling.", "The remaining notes are on the crystal's structure and ground state.", "In our tests on oxides, the gap in r²SCAN with a U missed measured ones by 0.5 eV on average, and was about as often too wide as too narrow.", "r²SCAN+U can choose the wrong magnetic order, or give one to a crystal that really has none.", "With a U, an order of the d orbitals can distort a crystal far more than it really does."], "caution": "Some of these results are doubtful; see the notes after them.", "structure": {"cell": {"a": 5.45, "b": 5.572, "c": 7.517, "alpha": 89.47, "beta": 89.76, "gamma": 86.6}, "sites": [["Ca", "2i", 0.0056, 0.5525, 0.2494], ["Ca", "2i", 0.4858, 0.0509, 0.2495], ["Ni", "1a", 0, 0, 0], ["Ni", "1h", 0.5, 0.5, 0.5], ["Sb", "1b", 0, 0, 0.5], ["Sb", "1e", 0.5, 0.5, 0], ["O", "2i", 0.0917, 0.0275, 0.7556], ["O", "2i", 0.1917, 0.28, 0.4539], ["O", "2i", 0.2156, 0.308, 0.0426], ["O", "2i", 0.2947, 0.8025, 0.0463], ["O", "2i", 0.3033, 0.7903, 0.45], ["O", "2i", 0.408, 0.5323, 0.7438]], "relaxed_in": "r²SCAN+U (U = 2.4 eV on Ni)", "starting_structure": "a calculated one from the Alexandria database"}, "values": {"electronic_permittivity": 5.1, "refractive_index": 2.26, "principal_refractive_indices": [2.089, 2.337, 2.338], "birefringence": 0.25, "reflectance_below_the_gap": 0.149, "electronic_polarisability_Å3_per_formula_unit": 15.7, "electronic_permittivity_tensor": [[4.85, -0.52, -0.16], [-0.52, 5.02, -0.14], [-0.16, -0.14, 5.43]], "born_charges_e": [{"site": "Ca1", "mean": 2.45, "tensor": [[2.46, -0.13, 0.02], [-0.25, 2.48, -0.09], [-0.05, -0.18, 2.41]]}, {"site": "Ca2", "mean": 2.44, "tensor": [[2.5, 0.16, -0.03], [0.28, 2.42, -0.05], [-0.07, 0.13, 2.4]]}, {"site": "Ni1", "mean": 2.85, "tensor": [[2.95, 0.12, 0.3], [-0.32, 2.68, -0.21], [-0.49, -0.1, 2.9]]}, {"site": "Ni2", "mean": 2.87, "tensor": [[2.65, -0.31, 0.29], [0.11, 3.05, -0.08], [-0.49, 0.14, 2.92]]}, {"site": "Sb1", "mean": 5.74, "tensor": [[5.49, -0.32, -1.03], [-1.72, 5.37, 0.43], [1.34, 0.47, 6.37]]}, {"site": "Sb2", "mean": 5.75, "tensor": [[5.06, -1.67, -1.05], [-0.13, 5.81, 0.38], [1.17, -0.57, 6.39]]}, {"site": "O1", "mean": -2.23, "tensor": [[-1.62, -0.04, 0.15], [0.1, -1.45, -0.07], [-0.06, -0.16, -3.62]]}, {"site": "O2", "mean": -2.28, "tensor": [[-2.31, -0.58, 0.27], [-0.32, -2.54, 0.15], [-0.09, 0.09, -1.98]]}, {"site": "O3", "mean": -2.23, "tensor": [[-2.43, -0.3, 0.16], [-0.57, -2.36, 0], [-0.11, -0.02, -1.91]]}, {"site": "O4", "mean": -2.27, "tensor": [[-2.51, 1.1, 0.01], [0.95, -2.81, -0.11], [-0.17, 0.01, -1.49]]}, {"site": "O5", "mean": -2.24, "tensor": [[-2.49, 0.93, -0.03], [1.08, -2.8, 0.12], [-0.18, 0.16, -1.44]]}, {"site": "O6", "mean": -2.24, "tensor": [[-1.66, -0.05, 0.21], [-0.24, -1.4, -0.22], [-0.04, -0.02, -3.66]]}]}, "ground_state": {"method": "r²SCAN+U", "program": "dft", "energy_above_hull_meV_per_atom": 44, "magnetic_order": "ferromagnetic", "kind_of_order_is_decided_in_this_method": false}, "notes_on_the_results": {"notes": ["Where the gap without exact exchange is narrow or closed, as it is here, HSE06's electronic permittivity can be far off.", "The remaining notes are on the crystal's structure and ground state.", "The crystal's relaxation began in space group P2_1/c with 20 atoms in the primitive cell, and didn't keep that symmetry.", "The magnetic order is undecided, since the lowest states are too close to rank with confidence.", "The gap depends on the order: in r²SCAN+U and on the same k-points, another state, with opposed spins and no net moment, has a gap that is 0.17 eV wider."]}, "run_times": {"this_property": ["HSE06 single point (20 atoms, 36 k-points, spin-polarised): 9.2 min on 16 vCPUs (Intel Xeon).", "HSE06 DFPT permittivity and Born charges with their ground state (20 atoms, 36 k-points, further k-points of its own for the field's response, spin-polarised): 16 min on 32 vCPUs (Intel Xeon).", "Together these used 11 vCPU-hours."]}}